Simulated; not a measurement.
{"formula": "Ti2Pd5Pt5", "space_group": "C2/m", "property": "electric field gradients and quadrupole couplings", "method": {"name": "r²SCAN", "program": "our DFT code", "known_error": "These runs use's own PAW data, which differ from the ground state's."}, "notes": ["The gradients are for atoms at rest. Vzz is the tensor's principal value of largest size. A coupling is the size of eQVzz/h, for the isotope's tabulated quadrupole moment Q (Stone, IAEA, INDC(NDS)-0833, 2021). A site's number counts its element's sites in the structure's order.", "Spin–orbit coupling is left out, which can move the gradients at and beside Pt. In our tests it moved some heavy elements' by next to nothing, and Bi's in Bi₂Se₃ by over half."], "caution": "Some of these results are doubtful; see the notes after them.", "structure": {"cell": {"a": 11.714, "b": 3.87, "c": 8.813, "beta": 115.87}, "sites": [["Ti", "4i", 0.0854, 0, 0.7558], ["Pd", "2a", 0, 0, 0], ["Pd", "4i", 0.1654, 0, 0.5007], ["Pd", "4i", 0.2558, 0, 0.2534], ["Pt", "2d", 0, 0.5, 0.5], ["Pt", "4i", 0.333, 0, 0.9984], ["Pt", "4i", 0.4226, 0, 0.748]], "relaxed_in": "r²SCAN", "starting_structure": "a calculated one from the Alexandria database"}, "values": {"sites": {"Ti": {"Vzz_1e21_V_per_m2": 1.38, "asymmetry": 0.12, "isotope": "49Ti", "quadrupole_coupling_size_MHz": 8.24, "highest_NQR_line_MHz": 1.76}, "Pd1": {"Vzz_1e21_V_per_m2": 6.54, "asymmetry": 0.05, "isotope": "105Pd", "quadrupole_coupling_size_MHz": 104, "highest_NQR_line_MHz": 31.3}, "Pd2": {"Vzz_1e21_V_per_m2": -2.98, "asymmetry": 0.73, "isotope": "105Pd", "quadrupole_coupling_size_MHz": 47.5, "highest_NQR_line_MHz": 13.1}, "Pd3": {"Vzz_1e21_V_per_m2": -5.27, "asymmetry": 0.05, "isotope": "105Pd", "quadrupole_coupling_size_MHz": 84.2, "highest_NQR_line_MHz": 25.2}, "Pt1": {"Vzz_1e21_V_per_m2": -16.1, "asymmetry": 0.24, "Vzz_axis": "at 41° to its shortest bond (to Pt)"}, "Pt2": {"Vzz_1e21_V_per_m2": -3.77, "asymmetry": 0.21, "Vzz_axis": "at 40° to its shortest bond (to Ti)"}, "Pt3": {"Vzz_1e21_V_per_m2": -8.46, "asymmetry": 0.11, "Vzz_axis": "at 87° to its shortest bond (to Ti)"}}}, "ground_state": {"method": "r²SCAN", "program": "our DFT code", "energy_above_hull_meV_per_atom": 6, "magnetic_order": "none"}, "notes_on_the_results": {"notes": ["By Löwdin's projections in our DFT code, Pt1's d orbitals hold 8.98 electrons, and dxy + dx²−y² − (dxz + dyz)/2 − dz² is +0.01, with z along the axis of Vzz; Pt2's d orbitals hold 8.98 electrons, and dxy + dx²−y² − (dxz + dyz)/2 − dz² is +0.02, with z along the axis of Vzz; Pt3's d orbitals hold 9.00 electrons, and dxy + dx²−y² − (dxz + dyz)/2 − dz² is +0.03, with z along the axis of Vzz. These counts move charge from anions to cations, so they compare only between sites with like neighbours, and to about 0.03 electron. A positive imbalance makes Vzz more positive, but uneven p orbitals, which aren't counted, often outweigh it.", "The gradient at Pd1, Pd2, Pd3, Pt1, Pt2 and Pt3 is what is left of large parts that cancel. In our repeats of gradients over 0.3 × 10²¹ V/m² that passed our other checks, our DFT code's and VASP's sizes differed by over a quarter at 3 of 36 sites of Pd.", "At Ti, Pd1, Pd2 and Pd3, a coarser mesh of k-points may change the gradient by up to a quarter, or by 0.04 × 10²¹ V/m² where it is small.", "We haven't compared a gradient at Pt1, Pt2 and Pt3 with measurement, so the known error doesn't cover it."]}, "run_times": {"this_property": ["Our DFT code, r²SCAN single point with electric field gradients (12 atoms, 1,152 k-points): 39 s on 16 vCPUs (Intel Xeon).", "Our DFT code, r²SCAN single point with electric field gradients on a coarser k-mesh as a check (12 atoms, 525 k-points): 2.1 min on 4 vCPUs (Intel Xeon).", "Our DFT code, r²SCAN single point (12 atoms, 525 k-points): 28 s on 16 vCPUs (AMD EPYC).", "Together these used 26 vCPU-minutes."]}}